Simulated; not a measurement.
{"formula": "YCrOSe2", "space_group": "C2/m", "property": "orbital make-up of the electronic states", "method": {"name": "r²SCAN, with Löwdin's projections of the states", "program": "our DFT code", "known_error": "In our tests on 61 crystals, our DFT code and VASP agreed within 0.05 eV on a centre and 1 point on a share nine times in ten, but another choice of orbitals often changes a share by 10 to 60% of itself, and typically moves a centre by 0.1 eV, or by 0.3 for an early metal's d and 0.7 for a metal's p."}, "notes": ["Our DFT code projects the states on free atoms' orbitals, made orthogonal by Löwdin's method, and our own script averages over energy, so counts and shares are approximate.", "A shell's centre is the mean energy of the middle 80% of its filled states, over all its element's atoms, and its marks are the means around their 10% and 90% points. Its count includes its share of the bonds, so a formally empty shell has one too.", "What a shell has below the lowest energy that is counted, as in the 2s bands of N, O and F, is left out, so its count can be short.", "Energies are from the Fermi level, and states are counted down to −12 eV. A shell may have gaps between its marks, so its centre is a mean and needn't be a level. Weight in a distant band can pull a mark far out, and the centre too.", "Densities of states are of both spins, and are converged to about 5%, except beside narrow peaks and in dips. Those at the Fermi level are averaged over about 0.1 eV, so beside a steep edge they take in its tail.", "The rest of the states lies in shells that aren't named, such as most elements' outer s, or in no orbital, as between the atoms. Most metals' empty p shells aren't projected on, so their neighbours' counts and shares take in part of that weight.", "The d shell of Y is wide enough to take in part of the neighbours' states, so its weight in the filled states and at the Fermi level can be too high.", "These states are calculated without spin–orbit coupling, which would split Se 4p.", "The remaining notes are on the crystal's structure and ground state.", "r²SCAN can give a metal moments that are too large, or that the real one lacks, and can choose the wrong order."], "caution": "The crystal's structure or ground state is in some doubt; see the notes after the results.", "structure": {"cell": {"a": 11.593, "b": 3.737, "c": 8.13, "beta": 91.82}, "sites": [["Y", "4i", 0.2283, 0, 0.3114], ["Cr", "2a", 0, 0, 0], ["Cr", "2d", 0, 0.5, 0.5], ["O", "4i", 0.3329, 0, 0.5584], ["Se", "4i", 0.0525, 0, 0.7018], ["Se", "4i", 0.3564, 0, 0.9637]], "relaxed_in": "r²SCAN", "starting_structure": "a calculated one, made by putting other elements into a structure from the Materials Project or the Crystallography Open Database and relaxing it with the learned potential PET-OMat"}, "values": {"filled_shells": {"Y 4d": {"electrons_per_atom": 1.3, "centre_eV": -4.48, "lower_mark_eV": -6.3, "upper_mark_eV": -2.0}, "Cr 3d": {"electrons_per_atom": 4.5, "centre_eV": -2.99, "lower_mark_eV": -5.4, "upper_mark_eV": -1.6}, "O 2p": {"electrons_per_atom": 4.9, "centre_eV": -4.99, "lower_mark_eV": -6.3, "upper_mark_eV": -3.0}, "Se 4p": {"electrons_per_atom": 4.6, "centre_eV": -3.63, "lower_mark_eV": -5.8, "upper_mark_eV": -1.6}}, "states_at_the_fermi_level_per_eV_per_atom": 0.039, "mean_states_per_eV_per_atom_in_ranges_from_the_fermi_level": {"−1.5 to 0 eV": 0.17, "−0.3 to 0 eV": 0.022, "0 to 0.3 eV": 0.11, "0 to 1.5 eV": 0.32}, "shares_at_the_fermi_level_percent": {"Cr 3d": 63, "Se 4p": 21, "Y 4d": 5, "O 2p": 1, "the rest": 11}, "states_at_the_fermi_level_per_eV_per_atom_of_its_element": {"Y 4d": 0.009, "Cr 3d": 0.12, "O 2p": 0.001, "Se 4p": 0.02}}, "ground_state": {"method": "r²SCAN", "program": "our DFT code", "energy_above_hull_meV_per_atom": 36, "magnetic_order": "antiferromagnetic", "kind_of_order_is_decided_in_this_method": false}, "notes_on_the_results": {"notes": ["Within 1.5 eV of the Fermi level the density of states, per eV and atom and averaged over about 0.1 eV, is highest (0.81) at +1.30 eV. Within 1.5 eV of the Fermi level it is lowest (0.023) at −0.15 eV.", "The remaining notes are on the crystal's structure and ground state.", "The magnetic order is undecided, since the lowest states are too close to rank with confidence.", "The ground state's bands, in r²SCAN, touch or overlap only slightly, and that functional can close a real gap."]}, "run_times": {"this_property": ["Our DFT code, r²SCAN single point with density of states (20 atoms, 150 k-points, 864-point k-mesh for the density of states, spin-polarised): 66 s on 16 vCPUs (AMD EPYC)."]}}